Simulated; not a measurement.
{"layers_of": "N", "formula": "N", "series": "Only the coverage changes.", "face": "NbSi₂(10-12)", "about": "Part of a network of reactions for the thermal atomic layer deposition of NbSi2 on itself. The slab was cut from the crystal at rev-vdW-DF2's lattice (a = 4.810, c = 6.607 Å), and is 7.6 Å thick, with its lowest 52% of atoms held and Si outermost. In rev-vdW-DF2 it had the lowest surface energy, by only 1 to 3%, of 24 endings of 6 low-index faces that aren't polar, each in its smallest cell, at chemical potentials midway between those of the film's equilibria with its two neighbouring solids. In rev-vdW-DF2's tests of this slab with Cl, CO and an adatom, a finer k-mesh than the energies' moved an energy of adsorption by up to 0.006 eV (0.5%), a wider cell (where the site was the same) by 0.01 eV (1.0%), and more held layers by 0.03 eV (2.5%), where the percentages are of those energies' mean size.", "method": "Plane-wave PAW DFT in our DFT code. rev-vdW-DF2 made the structures and vibrations, from starts that learned potentials proposed, and r²SCAN+rVV10, optB88-vdW and RPBE are single points on those structures. optB88-vdW is close kin to rev-vdW-DF2, so their agreement shows little. RPBE has no dispersion, so it binds large fragments too weakly, to the slab and to each other. A star marks what is adsorbed. Energies are electronic, with no zero-point energy unless they say so. PET-MAD ran with D3 dispersion. The slab is Nb27Si60, with its lowest 45 atoms held, in a cell of 1.53 nm² by 22.5 Å, with a dipole correction. Its k-mesh is 2×2 shifted for structures and 3×3 shifted for energies, which are extrapolated from a Gaussian smearing of 0.2 eV. Each energy had a search for lower electronic states. rev-vdW-DF2's also tested for a magnet, and the other methods have spin only where it found one. Each layer is the lowest that was found with every copy whole and touching the slab, and with no atom of the slab over about 1.8 Å from its site. It has to repeat with the cell, so an order that doesn't fit is missed. Copies may not come within bonding distance, of about 1.25 single bonds, except by metal, Si or B atoms, or as bare P. Nothing here tests a layer against breaking up, or against a compound of the film.", "known_errors": ["Against 9 binding energies of H, O and small molecules on Ru, Rh and Ir, derived from measurements, the mean absolute error was 0.33 eV (29% of the mean size) in rev-vdW-DF2, 0.49 (43%) in r²SCAN+rVV10, 0.33 (29%) in optB88-vdW and 0.29 (25%) in RPBE. In rev-vdW-DF2, all of them were too strong. RPBE's error is mostly that of NH₃ and two alkanes, which it binds too weakly or not at all. In rev-vdW-DF2, 7 differences between them of over 0.2 eV (0.61 on average) were 25% off, and 100% had the right sign. So rev-vdW-DF2 missed our pass mark (0.2 eV and 25%, with differences under 50% off and 85% right in sign). Trends between faces are barely tested. No measured case had a halogen, a precursor or a large ligand, or was on Mo or a compound.", "Against the 7 densest layers seen in vacuum on Ru and Rh, the mean absolute error was 0.10 of a layer (17% of the mean size) in rev-vdW-DF2, 0.14 (23%) in r²SCAN+rVV10, 0.10 (17%) in optB88-vdW and 0.08 (14%) in RPBE. Ours end where one more molecule binds by under 30 kT, partly at assumed temperatures, and Cl's and Br's were 56% and 31% too dense in rev-vdW-DF2, though slow sticking may limit the measured ones. Against 2 measured falls of binding with coverage on Ru, the mean absolute error was 0.18 eV (41% of the mean size) in rev-vdW-DF2, 0.15 (34%) in r²SCAN+rVV10, 0.18 (40%) in optB88-vdW and 0.07 (16%) in RPBE. So rev-vdW-DF2 met our pass mark (20% in the layers, and 0.2 eV and 50% in the falls). No measured case was of a large ligand, or on Mo or a compound.", "For 42 random fragments and faces, a search twice as long from another seed differed by 0.010 eV a copy on average over 216 counts (4% of their mean change with coverage), and 0.24 at worst, where no atom of the slab had moved by over 0.8 Å. Where one had, it was 0.037 eV a copy on average over 69 counts (11% of their mean change with coverage), and 0.23 at worst.", "In 54 random cases with no spin in the narrower cells, VASP's r²SCAN+rVV10 gave the changes in a copy's mean energy with coverage within 0.011 eV of this program's on average (2.4% of their mean size), and 0.05 eV at worst."], "search": "At each count the learned potential PET-MAD began 64 to 128 relaxations, of ordered and random arrangements and of changes to the lowest. Another learned potential also ranked the lowest, with short anneals. DFT relaxed up to 4 of each count, and a lower one may exist.", "reaction": "½ N2(g) → N*", "how_to_read": "A further copy's energy is the mean for those added since the row before. Structures have z from the clean slab's highest atom. Only the last listed copy vibrates, with everything else still, and it needn't be a typical one.", "clean_face_in_rev-vdW-DF2": {"sides_Å": [[14.34, 0.0], [-4.66, 10.7]], "repeats_of_its_smallest_cell": 3, "work_function_eV": 4.98, "highest_atoms_Å": "Si 5.95 6.00 -2.35; Si 2.73 2.43 -2.35; Si 9.18 9.56 -2.35; Si 8.94 4.89 -1.90; Si 5.71 1.33 -1.90; Si -2.18 8.46 -1.90; Si 10.46 1.90 -1.39; Si 2.58 9.04 -1.39; Si -0.65 5.47 -1.39; Nb 6.76 8.52 -1.57; Nb 3.54 4.95 -1.57; Nb 0.31 1.38 -1.57; Nb 6.58 3.77 -1.20; Nb 3.36 0.20 -1.20; Nb 9.81 7.34 -1.20; Nb 7.97 0.89 -0.74; Nb 0.08 8.02 -0.74; Nb 11.19 4.45 -0.74; Si 12.27 0.23 -0.66; Si 4.38 7.36 -0.66; Si 1.15 3.80 -0.66; Si 7.43 6.20 -0.40; Si 4.20 2.64 -0.40; Si -3.68 9.77 -0.40; Si 4.93 9.74 -0.03; Si 1.70 6.17 -0.03; Si 12.81 2.60 -0.03; Si 8.92 3.30 0.00; Si 1.03 10.43 0.00; Si -2.19 6.86 0.00"}, "layers": [{"copies": 1, "per_nm²": 0.7, "each_further_copy_eV": {"rev-vdW-DF2": -1.24, "r²SCAN+rVV10": -1.27, "optB88-vdW": -1.3, "RPBE": -0.74, "range": "0.56 eV, 49% of their mean size (0.06 eV without RPBE)", "signs": "agree"}, "in_rev-vdW-DF2": {"copies_by_their_bonds": {"N to 2 Nb and 1 Si": 1}, "bonds_to_the_slab_Å": {"N–Nb": "1.99 to 2.12", "N–Si": "1.75"}, "mean_bader_charge_e": -1.66, "work_function_eV": 4.94, "largest_move_of_a_slab_atom_Å": 0.77, "the_last_copy's_wavenumbers_cm-1": "350 419 674", "structure_Å": "N 4.75 3.71 -0.18"}}, {"copies": 3, "per_nm²": 2.0, "mean_of_all_copies_eV": {"rev-vdW-DF2": -1.2, "r²SCAN+rVV10": -1.26, "optB88-vdW": -1.26, "RPBE": -0.73}, "in_rev-vdW-DF2": {"copies_by_their_bonds": {"N to 2 Nb and 1 Si": 2, "N to 1 Nb and 2 Si": 1}, "bonds_to_the_slab_Å": {"N–Nb": "1.96 to 2.20", "N–Si": "1.73 to 1.76"}, "to_the_nearest_other_copy_Å": "3.31 to 5.08", "mean_bader_charge_e": -1.77, "work_function_eV": 4.89, "largest_move_of_a_slab_atom_Å": 1.0, "the_last_copy_is_bonded": "N to 2 Nb and 1 Si", "the_last_copy's_wavenumbers_cm-1": "368 408 694", "structure_Å": "N 7.96 7.35 -0.16; N 0.37 2.79 0.18; N 11.08 6.34 0.28"}}, {"copies": 6, "per_nm²": 3.9, "mean_of_all_copies_eV": {"rev-vdW-DF2": -1.11, "r²SCAN+rVV10": -1.16, "optB88-vdW": -1.17, "RPBE": -0.63}, "in_rev-vdW-DF2": {"copies_by_their_bonds": {"N to 2 Nb and 1 Si": 3, "N to 1 Nb and 2 Si": 2, "N to 1 Nb and 3 Si": 1}, "bonds_to_the_slab_Å": {"N–Nb": "1.94 to 2.31", "N–Si": "1.72 to 1.92"}, "to_the_nearest_other_copy_Å": "2.68 to 4.82", "mean_bader_charge_e": -1.86, "work_function_eV": 4.83, "largest_move_of_a_slab_atom_Å": 0.95, "the_last_copy_is_bonded": "N to 2 Nb and 1 Si", "the_last_copy's_wavenumbers_cm-1": "333 424 680", "structure_Å": "N 1.59 0.27 -0.15; N -0.09 9.85 0.29; N 13.31 0.77 0.15; N 2.14 4.66 0.24; N 5.35 8.22 0.20; N 7.80 2.72 0.31"}}, {"copies": 9, "per_nm²": 5.9, "mean_of_all_copies_eV": {"rev-vdW-DF2": -1.03, "r²SCAN+rVV10": -1.08, "optB88-vdW": -1.09, "RPBE": -0.53}, "in_rev-vdW-DF2": {"copies_by_their_bonds": {"N to 2 Nb and 1 Si": 4, "N to 1 Nb and 2 Si": 3, "N to 1 Nb and 3 Si": 2}, "bonds_to_the_slab_Å": {"N–Nb": "1.89 to 2.36", "N–Si": "1.68 to 1.92"}, "to_the_nearest_other_copy_Å": "2.55 to 3.55", "mean_bader_charge_e": -1.88, "work_function_eV": 4.83, "largest_move_of_a_slab_atom_Å": 1.03, "the_last_copy_is_bonded": "N to 2 Nb and 1 Si", "the_last_copy's_wavenumbers_cm-1": "359 420 640", "structure_Å": "N 7.99 7.38 -0.15; N 1.59 0.10 -0.18; N 0.00 9.72 0.32; N 0.44 2.69 0.20; N 13.24 0.61 0.16; N 2.29 4.86 0.31; N 5.41 7.93 0.16; N 4.25 1.52 0.65; N 7.58 2.71 0.40"}}, {"copies": 12, "per_nm²": 7.8, "mean_of_all_copies_eV": {"rev-vdW-DF2": -0.91, "r²SCAN+rVV10": -0.99, "optB88-vdW": -0.97, "RPBE": -0.42}, "in_rev-vdW-DF2": {"copies_by_their_bonds": {"N to 1 Nb and 2 Si": 5, "N to 2 Nb and 1 Si": 4, "N to 1 Nb and 3 Si": 2, "N to 1 Nb and 1 Si": 1}, "bonds_to_the_slab_Å": {"N–Nb": "1.90 to 2.49", "N–Si": "1.65 to 1.91"}, "to_the_nearest_other_copy_Å": "2.53 to 2.98", "copies_under_a_slab_atom": 1, "mean_bader_charge_e": -1.9, "work_function_eV": 4.89, "largest_move_of_a_slab_atom_Å": 1.12, "the_last_copy_is_bonded": "N to 2 Nb and 1 Si", "the_last_copy's_wavenumbers_cm-1": "344 408 789", "structure_Å": "N 11.08 6.18 0.22; N 10.35 8.54 0.84; N 4.31 1.46 0.68; N 2.40 4.97 0.39; N 12.00 3.19 0.89; N -0.23 5.71 -0.13; N 13.36 0.53 0.29; N 0.55 2.79 0.25; N 0.10 9.69 0.30; N 5.48 7.90 0.15; N 1.68 0.26 -0.22; N 7.98 7.33 -0.25"}}, {"copies": 15, "per_nm²": 9.8, "mean_of_all_copies_eV": {"rev-vdW-DF2": -0.86, "r²SCAN+rVV10": -0.92, "optB88-vdW": -0.93, "RPBE": -0.35}, "in_rev-vdW-DF2": {"copies_by_their_bonds": {"N to 1 Nb and 2 Si": 6, "N to 2 Nb and 1 Si": 5, "N to 1 Nb and 3 Si": 3, "N to 1 Nb and 1 Si": 1}, "bonds_to_the_slab_Å": {"N–Nb": "1.91 to 2.54", "N–Si": "1.65 to 1.88"}, "to_the_nearest_other_copy_Å": "2.51 to 2.92", "copies_under_a_slab_atom": 3, "mean_bader_charge_e": -1.9, "work_function_eV": 4.85, "largest_move_of_a_slab_atom_Å": 1.27, "the_last_copy_is_bonded": "N to 2 Nb and 1 Si", "the_last_copy's_wavenumbers_cm-1": "368 421 891", "structure_Å": "N 5.63 7.79 0.22; N 10.16 8.53 0.81; N 7.37 5.30 0.72; N 10.98 6.22 0.27; N 13.25 0.59 0.30; N 1.56 0.24 -0.23; N 7.89 2.78 0.23; N 3.71 9.88 0.03; N 11.92 3.26 0.89; N 2.56 4.35 0.38; N 0.88 6.23 0.24; N 0.39 2.92 0.17; N 0.05 9.81 0.21; N 3.95 1.49 0.78; N 5.00 4.00 -0.19"}}, {"copies": 18, "per_nm²": 11.7, "mean_of_all_copies_eV": {"rev-vdW-DF2": -0.83, "r²SCAN+rVV10": -0.94, "optB88-vdW": -0.89, "RPBE": -0.33}, "in_rev-vdW-DF2": {"copies_by_their_bonds": {"N to 1 Nb and 2 Si": 6, "N to 2 Nb and 1 Si": 5, "N to 1 Nb and 3 Si": 4, "N to 2 Nb and 3 Si": 1, "N to 2 Nb and 2 Si": 1, "N to 2 Si": 1}, "bonds_to_the_slab_Å": {"N–Nb": "1.89 to 2.60", "N–Si": "1.65 to 1.91"}, "to_the_nearest_other_copy_Å": "2.50 to 2.94", "copies_under_a_slab_atom": 5, "mean_bader_charge_e": -1.98, "work_function_eV": 4.92, "largest_move_of_a_slab_atom_Å": 1.45, "the_last_copy_is_bonded": "N to 1 Nb and 2 Si", "the_last_copy's_wavenumbers_cm-1": "285 544 1001", "structure_Å": "N 10.43 0.69 -1.29; N 10.31 8.66 0.87; N 7.98 7.29 -0.22; N 4.14 9.83 0.60; N 5.43 7.60 0.38; N 8.55 2.61 -0.05; N 2.38 4.31 0.29; N 4.10 1.62 0.71; N 0.21 5.75 -0.04; N 11.20 6.40 0.25; N 0.03 9.91 0.20; N 7.18 4.83 0.81; N 4.92 4.26 -0.21; N 2.43 7.40 0.94; N 13.14 0.46 0.19; N 1.56 0.38 -0.20; N 11.33 2.75 0.22; N 0.08 2.79 0.45"}}, {"copies": 19, "per_nm²": 12.4, "mean_of_all_copies_eV": {"rev-vdW-DF2": -0.83, "r²SCAN+rVV10": -0.94, "optB88-vdW": -0.89, "RPBE": -0.34}, "in_rev-vdW-DF2": {"copies_by_their_bonds": {"N to 1 Nb and 2 Si": 6, "N to 2 Nb and 1 Si": 5, "N to 1 Nb and 3 Si": 5, "N to 1 Nb and 1 Si": 1, "N to 2 Si": 1, "N to 2 Nb and 2 Si": 1}, "bonds_to_the_slab_Å": {"N–Nb": "1.84 to 2.52", "N–Si": "1.64 to 1.94"}, "to_the_nearest_other_copy_Å": "2.51 to 2.95", "copies_under_a_slab_atom": 5, "mean_bader_charge_e": -1.97, "work_function_eV": 5.02, "largest_move_of_a_slab_atom_Å": 1.72, "the_last_copy_is_bonded": "N to 2 Nb and 1 Si", "the_last_copy's_wavenumbers_cm-1": "322 456 855", "structure_Å": "N 6.71 0.73 1.46; N 1.54 0.35 -0.24; N 2.62 7.28 1.01; N 10.30 8.63 0.85; N 0.19 5.81 -0.02; N 4.35 9.66 0.79; N 11.18 6.35 0.24; N 4.89 4.16 -0.22; N 8.52 2.47 -0.25; N 2.33 4.32 0.27; N 0.04 2.80 0.44; N 13.15 0.44 0.16; N 5.55 7.47 0.37; N 10.46 0.59 -1.33; N 11.28 2.68 0.16; N 8.02 7.18 -0.28; N 7.22 4.69 0.82; N 3.83 1.64 0.88; N -0.13 9.88 0.26"}}, {"copies": 22, "per_nm²": 14.3, "mean_of_all_copies_eV": {"rev-vdW-DF2": -0.69, "r²SCAN+rVV10": -0.8, "optB88-vdW": -0.76, "RPBE": -0.18}, "in_rev-vdW-DF2": {"copies_by_their_bonds": {"N to 1 Nb and 2 Si": 7, "N to 2 Nb and 1 Si": 6, "N to 2 Nb and 2 Si": 3, "N to 3 Si": 2, "N to 1 Nb and 3 Si": 2, "N to 1 Nb and 1 Si": 1, "N to 2 Si": 1}, "bonds_to_the_slab_Å": {"N–Nb": "1.85 to 2.71", "N–Si": "1.64 to 1.84"}, "to_the_nearest_other_copy_Å": "2.49 to 2.81", "copies_under_a_slab_atom": 8, "mean_bader_charge_e": -1.96, "work_function_eV": 4.96, "largest_move_of_a_slab_atom_Å": 1.59, "the_last_copy_is_bonded": "N to 2 Nb and 1 Si", "the_last_copy's_wavenumbers_cm-1": "358 550 778", "structure_Å": "N 10.69 2.07 -0.05; N 7.87 7.53 -0.21; N 4.93 4.08 -0.16; N 12.24 3.93 1.37; N 5.18 7.25 0.89; N -3.94 8.44 1.08; N -1.20 6.86 0.37; N 10.67 0.05 -1.67; N 2.28 10.74 0.39; N 4.21 1.61 1.19; N 0.30 4.85 -0.67; N 3.81 8.69 -0.65; N 5.39 10.47 1.06; N 0.04 2.19 0.72; N 2.35 3.94 0.42; N 8.24 10.43 0.02; N 1.86 7.16 0.59; N 1.42 0.08 -0.24; N -0.32 9.79 0.37; N 7.26 5.05 0.96; N 7.90 2.67 0.45; N 10.47 5.99 0.36"}}, {"copies": 23, "per_nm²": 15.0, "mean_of_all_copies_eV": {"rev-vdW-DF2": -0.63, "r²SCAN+rVV10": -0.74, "optB88-vdW": -0.7, "RPBE": -0.12}, "in_rev-vdW-DF2": {"copies_by_their_bonds": {"N to 1 Nb and 2 Si": 6, "N to 2 Nb and 1 Si": 5, "N to 2 Si": 3, "N to 1 Nb and 3 Si": 3, "N to 2 Nb and 2 Si": 3, "N to 2 Nb and 3 Si": 1, "N to 3 Si": 1, "N to 1 Nb and 1 Si": 1}, "bonds_to_the_slab_Å": {"N–Nb": "1.91 to 2.75", "N–Si": "1.63 to 2.00"}, "to_the_nearest_other_copy_Å": "2.41 to 2.88", "copies_under_a_slab_atom": 9, "mean_bader_charge_e": -1.97, "work_function_eV": 5.35, "largest_move_of_a_slab_atom_Å": 1.63, "the_last_copy_is_bonded": "N to 1 Nb and 1 Si", "the_last_copy's_wavenumbers_cm-1": "236 549 865", "structure_Å": "N 7.88 7.18 -0.32; N -1.03 6.68 0.22; N -0.02 9.95 0.17; N -0.05 2.16 0.46; N 7.52 4.82 1.18; N 12.41 4.20 1.17; N 11.76 1.44 1.61; N 4.23 1.55 0.79; N 5.30 10.12 0.94; N 10.76 0.55 -1.28; N 2.20 6.71 1.18; N 0.44 4.77 -0.78; N 2.45 10.40 0.08; N 3.78 8.19 -0.73; N 9.67 2.70 0.15; N 2.37 3.83 0.38; N 7.10 2.09 0.50; N 4.94 4.36 0.06; N -3.19 10.80 -0.20; N 5.35 7.03 0.87; N 8.26 10.17 -0.07; N 10.57 5.87 0.61; N 10.45 8.33 0.69"}}], "denser_layers": "With 24 copies PET-MAD's relaxations left no such layer: two copies came within bonding distance (58 starts); one of the slab's atoms left its site (6 starts). DFT didn't try that count. So the last row is where the search ended, and a real layer may saturate before or after it.", "lower_structures": ["In rev-vdW-DF2, with 19 in the cell, a start in which one of the slab's atoms left its site ended 0.23 eV a cell lower, so that layer is at best metastable.", "In rev-vdW-DF2, with 22 in the cell, a start in which one of the slab's atoms left its site ended 1.96 eV a cell lower, so that layer is at best metastable.", "In rev-vdW-DF2, with 23 in the cell, a start in which one of the slab's atoms left its site ended 4.10 eV a cell lower, so that layer is at best metastable."], "doubts": ["Some of these results are doubtful; see the notes after them."], "notes_on_the_results": {"doubts": ["With 3, 6, 9, 12, 15, 18, 19, 22, 23 in the cell, atoms of the slab move by up to 1.7 Å, which the listed structures don't show. So those energies include a lifting of atoms or a rebuilding of the face, which wasn't searched for itself. They can lie several eV a cell above the lowest, so no further copy's energy is listed between such a row and the next."]}, "run_times": ["a search for a fragment's layers with the learned potential PET-MAD (111 atoms): 4,624 s on 16 vCPUs (AMD EPYC).", "anneals by molecular dynamics, and relaxations with a learned potential, and not DFT, 10 runs (88 to 110 atoms): 80 to 143 s each on one shared H100.", "relaxations with a learned potential, and not DFT, 10 runs (88 to 110 atoms): 1 to 3 s each on one shared H100.", "rev-vdW-DF2 relaxation of a slab in our DFT code, 41 runs (87 to 110 atoms): 33 to 617 s each on 16 vCPUs (AMD EPYC, Intel Xeon).", "rev-vdW-DF2 single point on a slab in our DFT code, with a search for lower electronic states, 12 runs (87 to 110 atoms): 16 to 339 s each on 16 vCPUs (AMD EPYC).", "r²SCAN+rVV10 single point on a slab in our DFT code, with a search for lower electronic states, 11 runs (87 to 110 atoms): 126 to 214 s each on 16 vCPUs (AMD EPYC, Intel Xeon).", "optB88-vdW single point on a slab in our DFT code, with a search for lower electronic states, 11 runs (87 to 110 atoms): 36 to 85 s each on 16 vCPUs (AMD EPYC).", "RPBE single point on a slab in our DFT code, with a search for lower electronic states, 11 runs (87 to 110 atoms): 31 to 80 s each on 16 vCPUs (AMD EPYC).", "rev-vdW-DF2 force constants of an adsorbate by finite differences in our DFT code, 10 runs (88 to 110 atoms): 91 to 173 s each on 16 vCPUs (AMD EPYC)."]}